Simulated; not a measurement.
{"formula": "KAg2SbS4", "space_group": "I-42m", "property": "the band gap as a Kohn–Sham gap plus an explicit derivative discontinuity", "method": {"name": "the GLLB-SC potential, starting from the crystal as relaxed in r²SCAN+rVV10", "program": "GPAW 26.7.0", "run_in": "GLLB-SC", "in_general": "Kuisma and colleagues' potential (2010) models exact exchange, and jumps when an electron is added. It runs self-consistently on the ground state's structure, in any antiferromagnetic order, without spin–orbit coupling. Against measured gaps (Tran and Blaha's list, 2017), at measured cells, ours err by 0.35 eV without bias for 29 common s–p semiconductors. They average 0.8 eV too high for 19 wide-gap insulators, and 0.9 too low for four copper(I) compounds. GPAW gives the levels and the discontinuity, and our own scripts find the band edges. Any check in JDFTx uses pseudopotentials from an atomic solver of our own, since it can't read GPAW's files."}, "structure": {"cell": {"a": 6.865, "c": 8.349}, "sites": [["K", "2a", 0, 0, 0], ["Ag", "4d", 0, 0.5, 0.25], ["Sb", "2b", 0, 0, 0.5], ["S", "8i", 0.1996, 0.1996, 0.3409]], "relaxed_in": "r²SCAN+rVV10", "starting_structure": "a measured one from the Crystallography Open Database"}, "values": {"band_gap_in_GLLB-SC_in_eV": 1.05, "excess_of_the_least_direct_gap_over_the_band_gap_in_GLLB-SC_in_eV": 0.87}, "notes_on_the_results": {"notes": ["Band gap in GLLB-SC, by GPAW, on the structure that r²SCAN+rVV10 gave: 1.05 eV, indirect, from the zone-boundary point k = (0, 0, 1) to Γ. The least direct gap is 1.92 eV, at the zone-boundary point k = (0, 0, 1). Here k is in the reciprocal axes of the conventional cell.", "The Kohn–Sham levels lie 0.74 eV apart, and the derivative discontinuity raises the empty ones by 0.32 eV.", "Band gap in r²SCAN+rVV10 itself, by our DFT code in the ground state: 0.59 eV, indirect, from the zone-boundary point k = (0, 0, 1) to Γ."]}, "run_times": {"this_calculation": ["GPAW, GLLB-SC ground state and band-edge search (8 atoms, 5×5×5 k-mesh): 74 s on 16 vCPUs (Intel Xeon)."]}}